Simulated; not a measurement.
{"material": "amorphous Nb₃₉Ti₃₆Ba₂₅ oxide", "family": "optical oxide films and glasses", "design": {"base": "Ti", "second": "Ba", "second_percent": 25, "third": "Nb", "third_percent": 39, "fourth": null, "fourth_percent": 0}, "nominal_atomic_percent": {"Ba": 8.49, "Nb": 13.24, "O": 66.04, "Ti": 12.22}, "method": "One cell of this glass, which learned potentials quenched from the melt and DFT then relaxed. One cell's values scatter about the glass's. Springs kept the hot anions from pairing. So fast a quench leaves more disorder than a real glass has, and the composition may really crystallise or unmix. VASP then calculated the cells in r²SCAN+rVV10 at one k-point, without spin. A cell counts as relaxed if no force is over 0.15 eV/Å. A learned potential proposes how the ions follow a strain or a field, and directions in which it slides are pinned. That can leave one cell's modulus a fifth too high. The moduli are Voigt's averages, an upper bound. Neighbours are counted within 1.32 times the cation's usual distance to its three nearest anions, and their means are over the cations. The mean bond length averages each kind of bond's median. The formation energy is from the elements' crystals and molecules, whose runs had their own cutoff and k-meshes, with no correction. The electrons' responses are plain r²SCAN's. The spectrum is of independent electrons on a finer mesh, with the empty bands raised by HSE06's shift. Tauc's line is fitted where α is 30,000 to 200,000 per cm, and no gap is given where it ends well below the cells' lowest transitions. The index is at 633 nm, from ε∞ in a finite field, with that spectrum's dispersion.", "check_against_measurements": {"summary": "Against measurements on dense films and bulk glasses of oxides and oxynitrides, this method's mean error, and its root-mean-square error in a change, were: density 1% low and 5% (45 cases); Young's modulus 18% low and 21% (29 cases); index 1% high and 3% (34 cases); dielectric constant κ 3% low and 37% (76 cases); Tauc gap 13% low and 23% (31 cases, and 1 with no value). Over amorphous materials of all sorts, they were 1% high and 2% for 50 bond lengths, and 1% high and 13% for 53 coordination numbers. No formation energy or thermal conductivity was compared.", "properties": {"density": {"bar": "met", "least_change_taken_as_resolved": "12%"}, "Young's modulus": {"bar": "missed, with an error in a change of 21% (23% among films), against a bar of 11% and 64% for predicting no change", "least_change_taken_as_resolved": "26%"}, "refractive index": {"bar": "missed, with an error in a change of 4.1% among films, against a bar of 3.5% and 19% for predicting no change", "least_change_taken_as_resolved": "7%"}, "dielectric constant κ": {"bar": "missed, with an error in a change of 37% (45% among films), against a bar of 15% and 90% for predicting no change", "least_change_taken_as_resolved": "57%"}, "Tauc gap": {"bar": "missed, with an error in a change of 23%, against a bar of 9% and 39% for predicting no change", "least_change_taken_as_resolved": "26%"}, "mean bond length": {"bar": "missed, with an error in a change of 2.7% among films, against a bar of 2% and 22% for predicting no change", "least_change_taken_as_resolved": "4%"}, "mean coordination number": {"bar": "missed, with an error in a change of 13% (15% among films), against a bar of 10% and 69% for predicting no change", "least_change_taken_as_resolved": "17%"}}}, "atoms_in_the_cell": {"Ba": 9, "Nb": 14, "O": 68, "Ti": 12}, "density_g_per_cm3": 4.731, "youngs_modulus_gpa": 56.537, "mean_coordination": 6.314, "mean_bond_length_angstrom": 2.254, "formation_energy_ev_per_atom": -3.166, "static_dielectric_constant": 23.669, "refractive_index": 2.128, "tauc_gap_ev": 4.263, "bulk_modulus_gpa": 57.911, "shear_modulus_gpa": 21.139, "electronic_dielectric_constant": 4.321, "hse06_gap_between_levels_at_gamma_ev": 4.218, "failures": [], "structure_from_the_learned_potential": {"cubic_cell_side_angstrom": 11.405, "positions_angstrom": {"Ba": [[2.701, 6.813, 11.091], [2.521, 7.375, 3.66], [10.083, 2.988, 6.217], [6.424, 7.632, 1.963], [10.136, 7.943, 4.965], [5.449, 9.258, 8.174], [9.088, 0.802, 2.593], [11.135, 2.762, 10.229], [1.673, 0.174, 5.375]], "Nb": [[8.771, 10.985, 6.631], [3.857, 4.122, 2.143], [11.174, 6.036, 8.823], [8.076, 4.27, 0.31], [6.612, 5.618, 8.597], [6.238, 11.017, 4.642], [0.764, 10.529, 2.226], [4.158, 2.463, 9.54], [8.909, 4.943, 3.656], [1.631, 8.395, 7.5], [0.815, 3.181, 2.834], [10.88, 10.498, 9.778], [10.06, 8.686, 0.752], [4.178, 10.194, 0.481]], "O": [[1.159, 9.385, 9.218], [3.451, 7.687, 7.154], [3.423, 3.999, 8.947], [9.891, 4.348, 0.434], [7.776, 9.215, 9.47], [10.396, 3.328, 3.251], [2.657, 5.09, 6.315], [0.823, 2.135, 1.102], [8.2, 10.915, 4.697], [6.995, 5.32, 10.469], [4.832, 4.115, 4.404], [7.726, 5.232, 1.9], [3.81, 0.748, 8.332], [7.281, 7.191, 7.957], [10.578, 9.423, 2.599], [6.316, 1.008, 3.228], [1.162, 8.564, 5.742], [3.309, 3.454, 0.49], [4.744, 6.341, 9.208], [9.618, 5.309, 5.289], [1.125, 2.952, 4.863], [5.622, 2.57, 10.78], [1.814, 6.587, 8.561], [6.133, 1.972, 5.608], [3.42, 2.275, 6.111], [10.205, 6.059, 2.865], [8.565, 1.343, 7.615], [5.871, 9.73, 11.322], [2.761, 2.253, 2.715], [3.469, 9.936, 10.153], [4.51, 0.659, 1.059], [7.751, 2.674, 1.215], [0.514, 7.502, 1.19], [2.744, 1.402, 10.398], [7.964, 3.207, 4.075], [4.817, 7.011, 4.472], [6.894, 0.434, 9.548], [7.323, 5.982, 4.331], [0.687, 0.475, 9.134], [0.854, 4.685, 1.729], [5.97, 9.525, 3.738], [2.264, 11.119, 1.053], [2.536, 10.203, 7.434], [0.301, 0.664, 3.104], [9.921, 10.235, 8.186], [7.485, 4.115, 7.986], [6.678, 10.995, 6.654], [8.424, 9.468, 0.908], [2.453, 4.597, 3.505], [5.481, 3.148, 2.193], [4.21, 5.849, 1.708], [5.307, 5.492, 6.944], [8.448, 2.899, 10.071], [4.459, 11.274, 5.504], [9.428, 0.048, 10.539], [0.311, 5.695, 10.598], [1.899, 9.827, 3.425], [10.203, 8.658, 10.161], [3.799, 8.695, 1.435], [11.175, 4.364, 8.118], [5.579, 2.374, 8.17], [7.194, 0.301, 0.842], [10.319, 0.24, 5.893], [9.415, 6.948, 0.622], [8.612, 8.987, 6.69], [9.373, 6.456, 9.033], [11.098, 7.662, 7.638], [0.001, 10.216, 0.329]], "Ti": [[10.989, 5.95, 1.072], [7.437, 2.16, 8.812], [5.684, 5.713, 5.103], [7.622, 10.702, 10.715], [3.575, 5.948, 7.815], [4.787, 1.275, 6.692], [8.971, 8.298, 8.477], [2.786, 3.757, 5.202], [6.247, 2.734, 3.997], [2.583, 1.578, 0.95], [6.115, 1.693, 0.985], [2.381, 11.039, 9.073]]}}, "structure_relaxed_by_dft": {"cubic_cell_side_angstrom": 11.38, "positions_angstrom": {"Ba": [[2.668, 6.894, 11.048], [2.489, 7.344, 3.607], [10.069, 2.984, 6.213], [6.413, 7.557, 1.853], [10.105, 7.974, 4.953], [5.432, 9.243, 8.2], [9.067, 0.789, 2.664], [11.149, 2.765, 10.205], [1.69, 0.174, 5.366]], "Nb": [[8.67, 10.981, 6.609], [3.832, 4.1, 2.114], [11.133, 6.041, 8.809], [8.084, 4.242, 0.301], [6.599, 5.621, 8.617], [6.135, 10.998, 4.537], [0.753, 10.529, 2.209], [4.173, 2.448, 9.552], [8.894, 4.937, 3.659], [1.633, 8.382, 7.482], [0.823, 3.139, 2.846], [10.827, 10.484, 9.733], [10.071, 8.647, 0.739], [4.183, 10.16, 0.501]], "O": [[1.167, 9.362, 9.209], [3.452, 7.67, 7.167], [3.428, 3.966, 8.914], [9.9, 4.321, 0.47], [7.779, 9.212, 9.462], [10.399, 3.345, 3.274], [2.662, 5.071, 6.302], [0.847, 2.117, 1.086], [8.07, 10.812, 4.686], [6.988, 5.354, 10.496], [4.816, 4.126, 4.399], [7.736, 5.188, 1.914], [3.85, 0.722, 8.341], [7.239, 7.2, 7.948], [10.537, 9.45, 2.587], [6.275, 1.055, 3.181], [1.161, 8.566, 5.729], [3.356, 3.382, 0.432], [4.722, 6.328, 9.225], [9.573, 5.325, 5.301], [1.158, 2.887, 4.851], [5.689, 2.567, 10.747], [1.789, 6.564, 8.525], [6.116, 1.992, 5.581], [3.465, 2.246, 6.117], [10.2, 6.056, 2.878], [8.501, 1.355, 7.603], [5.875, 9.679, 11.305], [2.811, 2.239, 2.687], [3.474, 9.885, 10.148], [4.527, 0.662, 1.02], [7.774, 2.647, 1.239], [0.507, 7.503, 1.219], [2.737, 1.357, 10.356], [7.989, 3.177, 4.093], [4.785, 7.017, 4.458], [6.878, 0.427, 9.555], [7.284, 5.962, 4.315], [0.676, 0.466, 9.085], [0.886, 4.657, 1.72], [5.861, 9.557, 3.558], [2.288, 11.074, 1.053], [2.56, 10.172, 7.422], [0.327, 0.711, 3.096], [9.886, 10.263, 8.132], [7.462, 4.115, 8.019], [6.561, 11.037, 6.634], [8.423, 9.409, 0.886], [2.447, 4.549, 3.506], [5.499, 3.207, 2.177], [4.134, 5.834, 1.671], [5.294, 5.499, 6.954], [8.462, 2.913, 10.074], [4.403, 11.243, 5.43], [9.412, 0.068, 10.531], [0.306, 5.707, 10.583], [1.871, 9.807, 3.411], [10.208, 8.628, 10.118], [3.786, 8.661, 1.444], [11.155, 4.371, 8.1], [5.577, 2.358, 8.157], [7.196, 0.281, 0.879], [10.187, 0.259, 5.805], [9.412, 6.907, 0.609], [8.533, 8.989, 6.685], [9.318, 6.43, 9.024], [11.045, 7.672, 7.634], [0.02, 10.197, 0.309]], "Ti": [[10.985, 5.909, 1.081], [7.404, 2.159, 8.837], [5.652, 5.724, 5.103], [7.614, 10.674, 10.731], [3.562, 5.914, 7.818], [4.836, 1.2, 6.702], [8.932, 8.266, 8.456], [2.821, 3.717, 5.21], [6.248, 2.773, 3.994], [2.603, 1.559, 0.933], [6.134, 1.697, 1.01], [2.38, 11.005, 9.073]]}}, "run_times": ["melt and quench on the learned potential PET-MAD-S 1.6 (with VASP's single points, to correct its pressure), 6 runs (97 to 103 atoms): 5,246 to 9,751 s each on 4 vCPUs (AMD EPYC, Intel Xeon).", "r²SCAN+rVV10 relaxation in VASP, 6 runs (97 to 103 atoms): 612 to 3,934 s each on 16 vCPUs (AMD EPYC, Intel Xeon).", "r²SCAN response to a field in VASP, 4 runs (97 to 103 atoms): 2,637 to 4,621 s each on 16 vCPUs (AMD EPYC).", "r²SCAN+rVV10 force constants in VASP, 4 runs (97 to 103 atoms): 1,378 to 1,878 s each on 16 vCPUs (AMD EPYC).", "r²SCAN+rVV10 elastic constants in VASP, 6 runs (97 to 103 atoms): 1,036 to 2,978 s each on 16 vCPUs (AMD EPYC, Intel Xeon).", "HSE06 levels in VASP, 4 runs (97 to 103 atoms): 359 to 623 s each on 16 vCPUs (AMD EPYC, Intel Xeon).", "r²SCAN optical spectrum in VASP, 4 runs (97 to 103 atoms): 1,091 to 2,087 s each on 16 vCPUs (AMD EPYC, Intel Xeon)."]}